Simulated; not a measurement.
{"formula": "YSc2Rh4Zn", "space_group": "R-3m", "property": "optical response and colour of a metal", "method": {"name": "r²SCAN", "program": "dft", "known_error": "In our tests on 21 metals, its reflectance near 633 nm missed the measured one by 4 percentage points in the median, but by 19 to 28 in copper, TiN and AuAl₂, and in an earlier test by 38 in VN."}, "notes": ["The spectrum is that of independent particles, without local fields or spin–orbit coupling. The free electrons' damping isn't calculated, but taken as 0.1 eV. The transitions between bands are smeared by 0.1 eV, and their lifetimes, which would smooth peaks and dips, are left out.", "A reflectance is a flat surface's at normal incidence, and the colour is that of its mirror reflection in daylight. They and ε are means over polarisations. The film is free-standing and has that mean ε, and the sunlight is AM1.5G. The sphere is far smaller than the wavelength, and a value for a range is a mean over photon energy.", "The lowest plasmon is taken as the first energy at which ε₁ rises through zero with an ε₂ under 2, or under 5 if that zero is sharp. The strongest peak of energy loss can lie far higher. Over 8 eV ε₁ often grazes zero, so the plasmon can be many eV wide, and another zero could have counted. Its energy hasn't been tested against measurement."], "structure": {"cell": {"a": 4.518, "c": 22.383}, "sites": [["Y", "3a", 0, 0, 0], ["Sc", "6c", 0, 0, 0.2413], ["Rh", "6c", 0, 0, 0.1263], ["Rh", "6c", 0, 0, 0.3803], ["Zn", "3b", 0, 0, 0.5]], "relaxed_in": "r²SCAN", "starting_structure": "a calculated one from the Alexandria database"}, "values": {"unscreened_plasma_energy_of_free_electrons_eV": 4.46, "polarisation_of_plasmon_and_onset": "none, as they are those of the mean ε", "lowest_plasmon_eV": 11.84, "interband_onset_eV": null, "reflectance_percent": {"450 nm": 41, "550 nm": 45, "633 nm": 52, "650 nm": 53}, "permittivity_at_633_nm": {"ε1": -2.8, "ε2": 13}, "interband_ε2": {"0.5 eV": 45, "0.75 eV": 58, "1 eV": 47, "1.25 eV": 37, "1.5 eV": 20, "2 eV": 13, "3 eV": 12, "5 eV": 13}, "plasmonic_quality_−ε1/ε2_at_633_nm": 0.21, "colour_CIELAB": {"L*": 73, "a*": 5, "b*": 6, "C*": 7}, "sunlight_absorbed_by_an_opaque_piece_percent": 42, "daylight_through_a_10_nm_film_percent": 36, "width_of_hyperbolic_range_eV": 0.0, "absorption_of_a_small_sphere_in_water_um2_per_um3": {"400 to 700 nm": 19, "700 to 1350 nm": 5.3}, "mean_interband_ε2_from_800_to_2500_nm": 43}, "ground_state": {"method": "r²SCAN", "program": "dft", "energy_above_hull_meV_per_atom": 42, "magnetic_order": "none"}, "notes_on_the_results": {"notes": ["The free electrons' plasma energy is 4.46 eV (4.4 across c and 4.5 along c). The mean ε₁ first rises through zero at 2.27 eV, but with an ε₂ of 11 that is too damped to count as a plasmon. The lowest zero that is sharp, or has little loss, is the plasmon at 11.84 eV.", "Up to 8 eV, the mean ε₂ of the transitions between bands has local peaks of 58 at 0.8 eV and 16 at 4.5 eV. It is already over 1 at 0.3 eV, the lowest energy that is looked at, so no onset is given. A clear window, in which it stays under 1 just above the plasmon, is looked for only where the plasmon lies under 5 eV.", "At 633 nm, depending on the polarisation, it reflects 52% across c and 50% along c, a contrast of 2 points.", "Between 0.5 and 5 eV, a small sphere of it in water absorbs with its most prominent peak at 3.20 eV, where its cross-section for each volume is 24 μm² per μm³ and ε is 1.9 + 11i for the polarisation that absorbs most. By 5 eV that cross-section has risen further, to 40. The sphere's plasmon needs ε₁ near −3.5 and a small ε₂.", "From 0.56 eV to 0.73 eV, ε₁ is negative for one polarisation and positive for another, and that is the widest of several such stretches. But to count as hyperbolic it has to be larger in size than ε₂ in both, and no such range is 0.05 eV wide. Within that stretch it comes nearest at 0.62 eV, where ε is 2.9 + 65i across c and −9.0 + 58i along c."]}, "run_times": {"this_property": ["r²SCAN single point with independent-particle optics (8 atoms, 500 k-points, 132 bands, k·p interpolation between the k-points): 87 s on 4 vCPUs (AMD EPYC)."]}}